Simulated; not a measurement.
{"material": "amorphous SiO₂/largely crystalline HfO₂ with an oxide layer of 75% Ag and 25% Ti", "family": "dipole layers between amorphous silica and largely crystalline hafnia", "design": {"dopant": "Ag", "codopant": "Ti", "share": 25}, "added_cations_1e14_per_cm2": {"Ag": 5.44, "Ti": 1.81}, "method": "Learned potentials made this structure. NEP89 quenched the two films, and PET-MAD relaxed them, and then, with every mass set to 25 u, melted the middle of the stack at 5000 K, held it at 3200 K for 4.5 ps, cooled it to 1400 K in 9 ps and then to 100 K, and relaxed it. r²SCAN at 500 eV (PAW, Γ point, dipole correction) then relaxed it for up to 12 steps, towards 0.12 eV/Å. Atoms tagged 0 stayed where the potentials put them, and those tagged 2 moved as one body. The undoped stacks' and crystalline oxides' values were calculated beforehand in the DFT code, with the same PAW files. A threshold shift is the vacuum step of a blank, which is the same stack with a layer of HfO₂, less this stack's.", "check_against_measurements": "This method missed its check: for six elements, differences between mean shifts were 0.32 V off, where 0.25 was allowed and predicting no change gives 0.44. That supports a large change's direction, and not its size. The other quantities are unchecked. No measured shift was compared for Ag. Measured with Ti alone, in other stacks: about +0.25 V for 1 nm of its oxide (Maeng et al., Applied Physics Letters 96, 082905, 2010).", "limits": "There is no silicon channel, gate metal or fixed charge, and the layer was put at the interface by hand. The potentials have no explicit long-range electrostatics. PET-MAD's energies favour large dipoles more than r²SCAN's do, so it probably exaggerates differences between layers. The slab's free faces can set its gap. The melt's height is fixed by an assumed volume for each oxide, which the added thickness mostly repeats.", "note": "This is one small glass. Its step scatters from glass to glass by 0.6 to 1.2 V, depending on the layer, so only the mean of many is a prediction. A state's shares are as the DFT code divides it among the atoms, and another division would give other shares.", "zero_of_the_shifts": "The blank only adds HfO₂ to HfO₂, which should shift nothing, yet its vacuum step lies 0.26 ± 0.05 V from that of the stack with no layer, for an unknown cause. So the zero of these shifts is unsure by about that much, and those from the blank were mostly more negative than the measured ones.", "threshold_shift_of_all_cells_V": {"mean": -0.882, "standard_error": 0.079, "cells": 122, "mean_from_the_stack_with_no_layer": -0.603}, "r2SCAN": {"vacuum_step_hafnia_less_silica_eV": -0.681, "slab_gap_eV": 2.496, "highest_filled_state_shares": {"O": 0.38, "Si": 0.02, "Hf": 0.0, "Ag": 0.6, "Ti": 0.0}, "lowest_empty_state_shares": {"O": 0.4, "Si": 0.06, "Hf": 0.05, "Ag": 0.36, "Ti": 0.13}, "threshold_shift_V": -0.747, "largest_force_left_eV_per_angstrom": 0.376, "dopants": {"Ag": {"effective_coordination_number": 3.51, "oxygen_bond_angstrom": 2.371, "share_of_its_oxygens_on_Si": 0.59, "share_of_its_oxygens_on_Hf": 0.59}, "Ti": {"effective_coordination_number": 4.18, "oxygen_bond_angstrom": 1.872, "share_of_its_oxygens_on_Si": 0.3, "share_of_its_oxygens_on_Hf": 0.8}}, "Si_O_Si_bridges": 38, "oxygens_on_one_Si": 19, "O_O_bonds": 0}, "structure_from_the_learned_potentials": {"cell_angstrom": [10.5, 10.5, 29.0], "elements": "O Si Si Si O O O Si O O O Si Si O Si O Si Si Si O Si O O Si O O O Si Si O O O O O Si O O Si O O Si O O O O Si O O Si O O O O Si O Si O O O Si Si O O Si O O O O O O O O O O O O O O O Hf O O O Hf O O O Hf O O Hf O Hf O O O O Hf O O O Hf O O Hf O O Hf Hf Hf O O O Hf O Hf O O O O O Hf Hf Hf Hf O O O Hf Hf O O Hf O O O Hf Hf Hf O Hf O O O O Ag Ag O O Ag O Ag Ti Ag O Ti O O Ag", "tags": "001111000001101110010001101001100011101001111100110101001111100011011110122121111112121212212111211222211221211221212212121221111222122211212221111111111111111", "positions_angstrom": [[3.377, 3.662, 6.067], [4.443, 4.417, 7.051], [7.09, 6.486, 9.242], [5.165, 2.622, 12.419], [0.372, 7.811, 9.748], [2.392, 4.904, 15.015], [4.053, 10.207, 8.515], [3.452, 9.07, 7.512], [10.32, 10.194, 5.88], [0.429, 7.787, 7.164], [9.6, 4.135, 7.378], [5.76, 8.266, 14.441], [5.43, 0.116, 9.279], [0.727, 4.237, 5.423], [0.92, 4.302, 15.099], [5.99, 1.209, 12.358], [0.429, 8.91, 12.803], [1.226, 7.245, 8.512], [0.24, 4.218, 8.497], [0.999, 2.645, 14.974], [5.361, 7.169, 6.995], [0.87, 9.965, 8.335], [9.397, 2.346, 5.39], [9.462, 8.511, 10.158], [0.17, 1.401, 10.346], [4.699, 8.564, 6.608], [7.724, 10.026, 12.924], [9.644, 3.925, 5.791], [10.428, 0.563, 9.01], [1.498, 7.763, 12.65], [9.209, 9.953, 9.407], [4.219, 6.012, 6.928], [7.773, 5.666, 8.023], [6.551, 6.678, 6.003], [10.44, 2.809, 11.176], [6.275, 1.247, 8.701], [10.124, 3.84, 9.932], [0.819, 9.331, 6.835], [5.187, 3.268, 10.919], [2.749, 7.837, 8.35], [1.814, 3.294, 6.27], [8.18, 7.462, 9.948], [3.669, 2.16, 12.675], [6.667, 0.322, 18.028], [8.562, 3.272, 14.903], [1.966, 8.62, 16.695], [6.019, 4.172, 6.658], [0.948, 5.666, 8.608], [6.259, 10.141, 12.231], [5.808, 3.495, 13.607], [9.992, 1.498, 7.757], [1.098, 10.417, 12.824], [1.41, 1.772, 5.859], [4.702, 4.597, 10.069], [2.364, 9.515, 6.384], [7.235, 5.285, 6.513], [2.626, 7.649, 15.625], [3.666, 5.563, 10.746], [9.719, 8.83, 11.688], [8.402, 9.288, 14.256], [9.021, 4.032, 13.507], [4.112, 3.984, 8.575], [5.928, 7.349, 8.523], [10.37, 1.303, 6.176], [4.968, 1.131, 19.983], [1.255, 3.024, 12.032], [1.483, 3.366, 7.868], [5.834, 9.827, 10.622], [5.36, 8.974, 12.974], [9.176, 3.002, 12.203], [6.255, 5.321, 10.018], [8.346, 4.826, 5.396], [5.234, 3.595, 19.193], [3.323, 5.293, 21.793], [10.322, 0.042, 21.79], [9.466, 4.136, 18.644], [6.822, 7.82, 21.603], [0.204, 4.716, 16.507], [9.608, 6.676, 19.208], [0.141, 8.358, 19.559], [1.973, 9.132, 19.828], [1.476, 1.19, 20.003], [1.449, 3.88, 19.472], [10.323, 3.819, 23.179], [9.536, 9.721, 18.701], [8.571, 2.526, 23.55], [7.379, 8.423, 17.52], [1.572, 1.156, 22.072], [2.903, 0.972, 15.048], [5.071, 7.778, 23.558], [3.323, 3.818, 23.175], [8.543, 1.635, 19.928], [5.074, 1.155, 22.073], [7.416, 2.762, 17.499], [2.873, 5.408, 17.976], [2.941, 1.528, 17.853], [3.321, 2.567, 21.589], [3.703, 5.978, 16.158], [0.964, 9.83, 16.348], [1.576, 4.966, 23.609], [3.322, 0.04, 21.787], [8.572, 6.411, 22.09], [1.572, 2.525, 23.543], [3.194, 9.347, 17.572], [1.974, 1.578, 13.383], [8.573, 10.222, 23.606], [10.323, 5.295, 21.797], [6.619, 2.1, 19.285], [10.321, 9.075, 23.185], [3.207, 0.235, 19.369], [8.31, 10.263, 15.574], [5.072, 2.524, 23.545], [10.315, 2.571, 21.592], [6.562, 5.064, 14.766], [5.073, 4.964, 23.608], [10.406, 2.413, 19.416], [10.313, 7.822, 21.604], [8.57, 7.779, 23.565], [1.658, 6.5, 20.024], [6.821, 2.568, 21.59], [4.621, 6.153, 19.986], [8.572, 1.158, 22.075], [3.566, 4.405, 19.677], [5.074, 6.407, 22.086], [6.824, 3.818, 23.178], [4.716, 7.202, 17.543], [7.75, 5.256, 16.414], [9.928, 8.833, 14.12], [5.436, 9.06, 17.57], [3.322, 9.074, 23.182], [6.824, 5.294, 21.795], [1.574, 10.221, 23.604], [0.601, 5.451, 18.471], [5.071, 10.22, 23.604], [1.57, 7.779, 23.557], [8.574, 4.966, 23.61], [3.346, 7.58, 19.261], [1.524, 1.217, 16.535], [6.822, 9.073, 23.184], [1.216, 7.62, 17.81], [1.572, 6.408, 22.087], [6.823, 0.04, 21.79], [3.32, 7.818, 21.601], [5.063, 4.499, 16.005], [10.357, 1.912, 17.468], [3.564, 7.601, 11.822], [7.327, 6.26, 18.562], [7.93, 5.176, 13.266], [5.236, 6.716, 14.613], [1.764, 5.494, 12.172], [10.474, 4.736, 13.836], [4.203, 2.578, 15.712], [8.234, 9.978, 17.473], [7.361, 3.088, 9.284], [7.381, 8.025, 14.461], [8.73, 3.79, 16.869], [4.67, 9.11, 19.476], [5.328, 9.305, 15.571], [6.837, 1.608, 15.242]]}, "structure_after_r2SCAN": {"cell_angstrom": [10.5, 10.5, 29.0], "elements": "O Si Si Si O O O Si O O O Si Si O Si O Si Si Si O Si O O Si O O O Si Si O O O O O Si O O Si O O Si O O O O Si O O Si O O O O Si O Si O O O Si Si O O Si O O O O O O O O O O O O O O O Hf O O O Hf O O O Hf O O Hf O Hf O O O O Hf O O O Hf O O Hf O O Hf Hf Hf O O O Hf O Hf O O O O O Hf Hf Hf Hf O O O Hf Hf O O Hf O O O Hf Hf Hf O Hf O O O O Ag Ag O O Ag O Ag Ti Ag O Ti O O Ag", "tags": "001111000001101110010001101001100011101001111100110101001111100011011110122121111112121212212111211222211221211221212212121221111222122211212221111111111111111", "positions_angstrom": [[3.377, 3.662, 6.067], [4.443, 4.417, 7.051], [7.048, 6.425, 9.241], [4.633, 2.388, 12.314], [0.332, 7.82, 9.737], [1.66, 4.849, 14.778], [4.053, 10.207, 8.515], [3.452, 9.07, 7.512], [10.32, 10.194, 5.88], [0.429, 7.787, 7.164], [9.6, 4.135, 7.378], [5.192, 8.137, 14.3], [5.38, 0.196, 9.27], [0.727, 4.237, 5.423], [0.251, 4.107, 14.902], [5.755, 1.186, 12.574], [0.051, 8.787, 12.888], [1.226, 7.245, 8.512], [0.24, 4.218, 8.497], [0.506, 2.481, 14.813], [5.361, 7.169, 6.995], [0.87, 9.965, 8.335], [9.397, 2.346, 5.39], [9.391, 8.495, 10.113], [0.248, 1.374, 10.346], [4.699, 8.564, 6.608], [7.389, 9.825, 12.914], [9.644, 3.925, 5.791], [10.428, 0.563, 9.01], [1.162, 7.686, 12.706], [9.192, 9.961, 9.375], [4.219, 6.012, 6.928], [7.773, 5.666, 8.023], [6.551, 6.678, 6.003], [10.343, 2.757, 11.141], [6.232, 1.353, 8.749], [10.15, 3.835, 9.941], [0.819, 9.331, 6.835], [4.978, 3.139, 10.904], [2.749, 7.837, 8.35], [1.814, 3.294, 6.27], [8.14, 7.421, 9.923], [3.292, 1.532, 12.176], [5.826, 0.063, 17.898], [8.221, 2.588, 14.68], [1.283, 8.547, 16.517], [6.019, 4.172, 6.658], [0.948, 5.666, 8.608], [5.945, 10.1, 12.262], [4.703, 3.36, 13.586], [9.992, 1.498, 7.757], [0.666, 10.304, 13.04], [1.41, 1.772, 5.859], [4.665, 4.55, 10.066], [2.364, 9.515, 6.384], [7.235, 5.285, 6.513], [1.991, 7.61, 15.448], [3.605, 5.454, 10.779], [9.502, 8.833, 11.649], [7.923, 8.992, 14.233], [8.432, 3.544, 13.373], [4.112, 3.984, 8.575], [5.928, 7.349, 8.523], [10.37, 1.303, 6.176], [4.125, 0.875, 19.795], [1.012, 3.048, 12.172], [1.483, 3.366, 7.868], [5.696, 9.933, 10.635], [4.929, 8.979, 12.89], [8.897, 2.729, 11.946], [6.202, 5.267, 10.027], [8.346, 4.826, 5.396], [4.406, 3.302, 18.874], [2.419, 4.974, 21.597], [9.418, -0.277, 21.594], [8.649, 3.848, 18.383], [5.918, 7.501, 21.406], [-0.483, 4.444, 16.308], [8.846, 6.461, 18.785], [-0.645, 8.07, 19.379], [1.149, 8.898, 19.652], [0.562, 0.894, 19.808], [0.571, 3.63, 19.346], [9.419, 3.5, 22.982], [8.783, 9.485, 18.55], [7.667, 2.206, 23.354], [6.548, 8.156, 17.482], [0.668, 0.837, 21.876], [2.512, 1.0, 15.055], [4.168, 7.459, 23.362], [2.419, 3.499, 22.979], [7.687, 1.355, 19.718], [4.17, 0.836, 21.876], [6.666, 2.398, 17.248], [2.033, 5.082, 17.738], [2.106, 1.553, 17.847], [2.417, 2.248, 21.393], [2.921, 5.87, 15.997], [0.279, 9.744, 16.133], [0.672, 4.646, 23.413], [2.418, -0.279, 21.59], [7.668, 6.092, 21.894], [0.668, 2.206, 23.347], [2.46, 9.426, 17.346], [1.702, 1.408, 13.328], [7.669, 9.903, 23.41], [9.419, 4.976, 21.601], [5.771, 1.824, 19.089], [9.418, 8.756, 22.989], [2.353, 0.022, 19.217], [7.742, 9.923, 15.565], [4.169, 2.205, 23.348], [9.411, 2.252, 21.395], [5.725, 4.892, 14.47], [4.169, 4.645, 23.412], [9.556, 2.148, 19.227], [9.41, 7.503, 21.407], [7.666, 7.46, 23.368], [0.75, 6.263, 19.817], [5.917, 2.249, 21.394], [3.706, 5.807, 19.803], [7.668, 0.839, 21.879], [2.705, 4.066, 19.415], [4.171, 6.088, 21.89], [5.92, 3.498, 22.982], [3.789, 7.046, 17.452], [7.152, 4.722, 15.883], [9.44, 8.513, 14.082], [4.611, 8.855, 17.488], [2.419, 8.754, 22.985], [5.921, 4.974, 21.598], [0.67, 9.902, 23.407], [-0.198, 5.154, 18.232], [4.168, 9.901, 23.408], [0.666, 7.46, 23.36], [7.67, 4.647, 23.414], [2.502, 7.311, 19.161], [0.883, 1.111, 16.364], [5.919, 8.754, 22.988], [0.61, 7.495, 17.627], [0.669, 6.089, 21.89], [5.92, -0.279, 21.594], [2.416, 7.499, 21.405], [4.416, 4.552, 15.942], [9.616, 1.737, 17.221], [3.102, 7.332, 11.693], [6.752, 5.892, 17.836], [7.135, 4.414, 13.054], [4.546, 6.634, 14.345], [1.206, 5.471, 12.318], [9.722, 4.507, 13.697], [3.798, 2.454, 16.32], [7.432, 9.696, 17.399], [7.336, 2.582, 10.302], [6.81, 7.777, 14.344], [8.088, 3.275, 16.581], [3.788, 8.864, 19.359], [4.741, 9.109, 15.476], [6.139, 1.3, 15.133]]}, "run_times": ["melt and quench of 2 cells with the learned potential PET-MAD, 64 runs (159 atoms): 2,038 to 5,096 s each on 4 vCPUs (AMD EPYC, Intel Xeon).", "r²SCAN relaxation, 122 runs (159 atoms): 91 to 1,051 s each on 16 vCPUs (AMD EPYC, Intel Xeon).", "HSE06 single point, 4 runs (159 atoms): 439 to 852 s each on 16 vCPUs (AMD EPYC, Intel Xeon)."]}